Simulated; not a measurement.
{"formula": "Ag7Se3S", "space_group": "Cm", "property": "plasma frequency and Fermi velocity", "method": {"name": "r²SCAN", "program": "The DFT code and BoltzTraP2 26.3.1", "known_error": "In our tests on 28 metals, its plasma frequencies missed the measured ones by 13% in the median and were mostly too high, most of all in the magnets Fe and FeSn, at 1.7 and 2.6 times the measured."}, "notes": ["BoltzTraP2 interpolated the bands from 632 irreducible k-points. The sums over the Fermi surface are at 300 K, without spin–orbit coupling. The plasma frequency is Drude's, unscreened. All electrons are taken to have one mean free path λ, which isn't calculated. Correlations that make electrons heavier are left out."], "values": {"plasma_frequency_eV": 1.89, "rms_fermi_velocity_1e5_m_per_s": 2.79, "resistivity_times_mean_free_path_1e-16_ohm_m2": 43.3, "lowest_plasma_frequency_eV": 0.88, "highest_plasma_frequency_eV": 2.58, "resistivity_times_mean_free_path_along_best_axis_1e-16_ohm_m2": 24.0, "resistivity_times_mean_free_path_along_worst_axis_1e-16_ohm_m2": 146}, "structure": {"cell": {"a": 9.103, "b": 8.173, "c": 7.761, "beta": 122.89}, "sites": [["Ag", "2a", 0, 0, 0], ["Ag", "2a", 0.1001, 0, 0.4377], ["Ag", "2a", 0.4857, 0, 0.0657], ["Ag", "4b", 0.2932, 0.3064, 0.1258], ["Ag", "4b", 0.4735, 0.2452, 0.5966], ["Se", "2a", 0.3199, 0, 0.3209], ["Se", "4b", 0.312, 0.2387, 0.8101], ["S", "2a", 0.7885, 0, 0.3774]], "relaxed_in": "r²SCAN", "starting_structure": "a calculated one from the Alexandria database"}, "ground_state": {"method": "r²SCAN", "program": "dft", "energy_above_hull_meV_per_atom": 43, "magnetic_order": "none"}, "notes_on_the_results": {"notes": ["The plasma frequency is 2.58 eV along b, 1.82 at 14° from [101] and 0.88 at 3° from [10−1], with a root mean square of 1.89. On their own k-mesh, these sums have 0.39 states per eV and atom at the Fermi level.", "The resistivity times λ is 24.0 × 10⁻¹⁶ Ω m² along b, 48.5 at 15° from [101] and 146 at 4° from [10−1], with a harmonic mean of 43.3."]}, "run_times": {"this_property": ["r²SCAN single point with band energies, 5 runs (11 atoms, 175 k-points): from 17 s (bands at 89 k-points) to 52 s (bands at 320 k-points) on 16 vCPUs (AMD EPYC), summing to 3.1 min.", "BoltzTraP2, band interpolation and Boltzmann transport, 3 runs (11 atoms, 3 bands): from 3 s (89 irreducible k-points) to 3 s (632 irreducible k-points) on 4 vCPUs (AMD EPYC), summing to 9 s.", "Together these used 50 vCPU-minutes."]}}